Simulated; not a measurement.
{"formula": "SnB4O7", "space_group": "Pmn2_1", "property": "surface energy and band edges", "of": {"face": "(1 0 0)", "terminations": ["B, with 2 O at 0.20 Å beneath it as cut", "SnO, with B at 1.33 Å beneath it as cut"]}, "method": {"name": "r²SCAN on a slab, with HSE06 for the band edges that are marked so", "program": "dft", "known_error": "In our tests on ten faces, ionisation energies were on average 0.4 eV off in HSE06 and 0.8 in r²SCAN, and up to 1.1 and 1.7 too low (MgO), and seven faces' affinities 0.3 and 0.4 eV off on average, and up to 0.9 and 1.2; the surface energy is untested."}, "notes": ["The cut parts groups that share a corner in the crystal, and leaves the bridging O on only one of them. Such a face may bond again in a way that wasn't found, and lie much lower.", "The band edges are the crystal's own, and leave out the face's states in the gap, which either side may hold.", "The slab's two sides differ, so its energy and stress are their means, and any pair of numbers is in the order of the terminations.", "The slab is bare and stoichiometric. A learned potential (PET-OMat) chose its cut and starting positions, from which r²SCAN relaxed it, with its middle held. A reconstruction may have been missed.", "The values leave out spin–orbit coupling.", "The remaining notes are on the crystal's structure and ground state.", "The measured crystal that matches it was made under high pressure, and may be only metastable at normal pressure.", "The gap in r²SCAN is typically 20 to 30% too narrow, by our tests."], "values": {"mean_surface_energy_J_per_m2": 0.66, "ionisation_energy_eV": [6.84, 5.25], "electron_affinity_eV": [2.77, 1.19], "ionisation_energy_hse06_eV": [7.38, 5.61], "electron_affinity_hse06_eV": [2.59, 0.82], "empty_surface_states_below_conduction_bottom_eV": 0.86, "mean_tensile_surface_stress_averaged_over_directions_N_per_m": 0.4, "outer_atoms_move_out_from_slab_middle_A": [{"B": -0.39}, {"Sn": -0.01, "O": 0.0}]}, "structure": {"cell": {"a": 10.872, "b": 4.451, "c": 4.237}, "sites": [["Sn", "2a", 0, 0.1705, 0], ["B", "4b", 0.1227, 0.6721, 0.445], ["B", "4b", 0.2489, 0.8238, 0.9143], ["O", "2a", 0, 0.768, 0.3361], ["O", "4b", 0.1382, 0.7273, 0.7744], ["O", "4b", 0.143, 0.3591, 0.3645], ["O", "4b", 0.2189, 0.8713, 0.2684]], "relaxed_in": "r²SCAN", "starting_structure": "a measured one from the Crystallography Open Database", "slab": {"atoms": 48, "thickness_A": 21.7, "surface_cell": {"a": 4.24, "b": 4.45, "gamma": 90.0}}}, "ground_state": {"method": "r²SCAN", "program": "dft", "energy_above_hull_meV_per_atom": 0, "magnetic_order": "none"}, "notes_on_the_results": {"notes": ["The cut breaks 5.3 B–O (1.47 Å) and 5.3 Sn–O (2.35 Å) bonds per nm², besides 5.3 Sn–O (2.66 Å) contacts, for the two new faces together.", "Another cut of this face gives 0.71 J/m²."]}, "run_times": {"this_property": ["The learned potential PET-OMat, first guess at the structure, which DFT may not use (24 atoms): 10 s on 4 vCPUs (Intel Xeon).", "The learned potential PET-OMat, screening and relaxations of candidate slabs, 3 runs (at most 128 atoms): from 2.2 min (1 face) to 12 min (13 faces) on 16 vCPUs, summing to 17 min.", "r²SCAN relaxation in a fixed cell, 8 runs (cell with vacuum): from 13 s (24 atoms, 16 k-points, 7 steps) to 1.8 min (120 atoms, 8 k-points, 7 steps) on 16 vCPUs (AMD EPYC), summing to 6.1 min.", "r²SCAN single point, 10 runs: from 11 s (48 atoms, 45 k-points) to 61 s (48 atoms, 25 k-points, cell with vacuum) on 16 vCPUs, summing to 5.6 min.", "r²SCAN single point, 7 runs: from 11 s (24 atoms, 9 k-points, cell with vacuum) to 42 s (72 atoms, 6 k-points, cell with vacuum) on 4 vCPUs (AMD EPYC), summing to 2.6 min.", "r²SCAN single point with band energies, 4 runs (cell with vacuum): from 60 s (48 atoms, 25 k-points, bands at 56 k-points) to 2.0 min (120 atoms, 10 k-points, bands at 21 k-points) on 16 vCPUs (AMD EPYC), summing to 6.5 min.", "r²SCAN single point with band energies, 2 runs (24 atoms, 36 k-points, bands at 1 k-point): 11 s each on 4 vCPUs (AMD EPYC).", "HSE06 single point with band energies (24 atoms, 36 k-points, bands at 1 k-point): 33 s on 16 vCPUs (AMD EPYC).", "HSE06 single point, 4 runs (cell with vacuum): from 55 s (24 atoms, 9 k-points) to 23 min (72 atoms, 6 k-points) on 16 vCPUs (AMD EPYC), summing to 40 min.", "Together these used 21 vCPU-hours.", "These runs were for 4 cuts of its faces together."]}}